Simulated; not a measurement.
{"formula": "LuWO4Cl", "space_group": "C2/m", "property": "band gap", "method": {"name": "HSE06, without phonons or spin–orbit coupling, but for the values that name the coupling", "program": "dft"}, "notes": ["HSE06's band edges were sought on its k-mesh, at points where the ground state's bands lie at or near their edges, and where its own levels pointed to a narrower gap. So a place that symmetry doesn't fix is usually taken from those bands, and is only rough.", "The change that spin–orbit coupling makes to the gap is from HSE06 made self-consistent with it.", "Coordinates of k are in the reciprocal axes of the conventional cell."], "caution": "The crystal's structure or ground state is in some doubt; see the notes after the results.", "values": {"band_gap_eV": 4.52, "gap_type": "indirect", "valence_top_at": "zone-boundary point k = (0.5, 0.5, 0)", "conduction_bottom_at": "zone-boundary point k = (0, 0, 0.5)", "least_direct_gap_eV": 4.89, "least_direct_gap_at": "near k = (0.01, 0, 0.08)", "band_gap_with_spin_orbit_eV": 4.5, "least_direct_gap_with_spin_orbit_eV": 4.86}, "structure": {"cell": {"a": 10.138, "b": 7.152, "c": 6.802, "beta": 108.02}, "sites": [["Lu", "4i", 0.2224, 0, 0.1152], ["W", "4i", 0.3633, 0, 0.7336], ["O", "4i", 0.2976, 0, 0.4628], ["O", "4i", 0.4532, 0, 0.1903], ["O", "8j", 0.2019, 0.306, 0.1578], ["Cl", "4i", 0.0104, 0, 0.7668]], "relaxed_in": "r²SCAN", "starting_structure": "a calculated one from the Open Quantum Materials Database"}, "ground_state": {"method": "r²SCAN", "program": "dft", "energy_above_hull_meV_per_atom": 5, "band_gap_eV": 3.62, "band_gap_with_spin_orbit_eV": 3.59, "magnetic_order": "none"}, "notes_on_the_results": {"notes": ["The remaining notes are on the crystal's structure and ground state.", "The crystal lies 5 meV per atom above another structure of this formula, one from the Materials Project in space group P-1."], "on_the_method": {"known_error": "In our tests on 35 oxides of early transition metals to which it gave over 4 eV, HSE06's gap was always wider than the measured one, mostly an edge of absorption, by 1.0 eV on average."}}, "run_times": {"this_property": ["HSE06 single point with band energies, 2 runs (14 atoms): 21 s (3×3×3 k-mesh, bands at 7 k-points) and 25 s (18 k-points, bands at 2 k-points) on 16 vCPUs (Intel Xeon).", "HSE06+SOC single point with band energies (14 atoms, 18 k-points, bands at 2 k-points): 1.8 min on 16 vCPUs (Intel Xeon).", "Together these used 41 vCPU-minutes."]}}